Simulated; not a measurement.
{"formula": "Cs2Pb3S4", "space_group": "C2/c", "property": "Bader charges", "method": {"name": "r²SCAN+rVV10, with Bader's analysis of the density", "program": "our DFT code", "known_error": "In our tests on over 100 crystals, our DFT code's and VASP's mean charges of an element differed by 0.01 e in the median, and by about 0.3 e at most, in perchlorates, where our DFT code's match a calculation with all the electrons."}, "notes": ["Sites are numbered by element in the order of the structure's list, and are given only where an element's atoms differ by 0.05 e or more.", "A Bader charge is not an oxidation state: in a salt it's usually smaller, and in an alloy it also counts how the atoms share the space.", "Our own script averages the atoms' charges, and gives any maximum of the density on a bond between two like atoms of a non-metal or metalloid to those atoms.", "The values leave out spin–orbit coupling.", "The remaining notes are on the crystal's structure and ground state.", "Without spin–orbit coupling, the gap in r²SCAN+rVV10 of a compound of Pb, Bi or Po can be far wider than the real one, as it is in PbTe and Bi₂Te₃.", "With spin–orbit coupling a gap in r²SCAN+rVV10 is usually too narrow, so it needn't be nearer the real one than the gap without."], "structure": {"cell": {"a": 12.112, "b": 12.524, "c": 7.935, "beta": 96.33}, "sites": [["Cs", "8f", 0.1552, 0.1057, 0.1352], ["Pb", "4e", 0, 0.6988, 0.25], ["Pb", "8f", 0.1304, 0.3791, 0.4215], ["S", "8f", 0.1082, 0.3773, 0.085], ["S", "8f", 0.1167, 0.1714, 0.5694]], "relaxed_in": "r²SCAN+rVV10", "starting_structure": "a calculated one from the Alexandria database"}, "values": {"mean_charges_e": {"Cs": 0.8, "Pb": 0.91, "S": -1.08}, "charges_of_unlike_sites_e": {"Pb1": 0.88, "Pb2": 0.93}, "mean_basin_volumes_Å3": {"Cs": 39.3, "Pb": 27.6, "S": 34.2}}, "ground_state": {"method": "r²SCAN+rVV10", "program": "our DFT code", "energy_above_hull_meV_per_atom": 64, "magnetic_order": "none"}, "run_times": {"this_property": ["Our DFT code, r²SCAN+rVV10 single point with Bader charges (18 atoms, 75 k-points): 24 s on 16 vCPUs (Intel Xeon)."]}}